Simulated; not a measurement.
{"material": "amorphous SiO₂/largely crystalline HfO₂ with an oxide layer of Eu", "family": "dipole layers between amorphous silica and largely crystalline hafnia", "design": {"dopant": "Eu", "codopant": null, "share": 50}, "added_cations_1e14_per_cm2": {"Eu": 7.26}, "method": "Learned potentials made this structure. NEP89 quenched the two films, and PET-MAD relaxed them, and then, with every mass set to 25 u, melted the middle of the stack at 5000 K, held it at 3200 K for 4.5 ps, cooled it to 1400 K in 9 ps and then to 100 K, and relaxed it. r²SCAN in VASP at 420 eV (PAW, Γ point, dipole correction) then relaxed it for up to 12 steps, towards 0.12 eV/Å. Atoms tagged 0 stayed where the potentials put them, and those tagged 2 moved as one body. A threshold shift is the vacuum step of a blank, which is the same stack with a layer of HfO₂, less this stack's. The learned potential is poor for open 4f shells, so it melted Y in place of Eu, and only the DFT relaxation tells the two apart. There Eu is trivalent, with its 4f electrons held in the core, so their levels are left out of the gap. Our DFT code has no PAW file of Eu, Gd or Yb with 4f in the core, so VASP calculated these cells. The undoped ones are our DFT code's.", "check_against_measurements": "This method missed its check: for six elements, differences between mean shifts were 0.32 V off, where 0.25 was allowed and predicting no change gives 0.44. That supports a large change's direction, and not its size. The other quantities are unchecked. No measured shift was compared for Eu.", "limits": "There is no silicon channel, gate metal or fixed charge, and the layer was put at the interface by hand. The potentials have no explicit long-range electrostatics. PET-MAD's energies favour large dipoles more than r²SCAN's do, so it probably exaggerates differences between layers. The slab's free faces can set its gap. The melt's height is fixed by an assumed volume for each oxide, which the added thickness mostly repeats.", "note": "This is one small glass. Its step scatters from glass to glass by 0.6 to 1.2 V, depending on the layer, so only the mean of many is a prediction. A state's shares are of its weight inside VASP's PAW spheres, and another division would give other shares.", "zero_of_the_shifts": "The blank only adds HfO₂ to HfO₂, which should shift nothing, yet its vacuum step lies 0.26 ± 0.05 V from that of the stack with no layer, for an unknown cause. So the zero of these shifts is unsure by about that much, and those from the blank were mostly more negative than the measured ones.", "threshold_shift_of_all_cells_V": {"mean": -0.406, "standard_error": 0.071, "cells": 128, "mean_from_the_stack_with_no_layer": -0.141}, "r2SCAN": {"vacuum_step_hafnia_less_silica_eV": -1.823, "slab_gap_eV": 4.003, "highest_filled_state_shares": {"O": 0.92, "Si": 0.0, "Hf": 0.05, "Eu": 0.03}, "lowest_empty_state_shares": {"O": 0.17, "Si": 0.0, "Hf": 0.79, "Eu": 0.04}, "threshold_shift_V": 0.533, "largest_force_left_eV_per_angstrom": 0.171, "dopants": {"Eu": {"effective_coordination_number": 5.5, "oxygen_bond_angstrom": 2.299, "share_of_its_oxygens_on_Si": 0.4, "share_of_its_oxygens_on_Hf": 0.69}}, "Si_O_Si_bridges": 41, "oxygens_on_one_Si": 14, "O_O_bonds": 0}, "structure_from_the_learned_potentials": {"cell_angstrom": [10.5, 10.5, 29.0], "elements": "O Si O Si O O O Si Si Si Si O O O O O O O Si O O O O O O O O Si Si O O O Si Si Si Si O O O O O Si O Si Si O O Si O O O Si Si Si O O Si O O O O O O O O O O Si Si O O Si O O O Hf Hf O O O O Hf Hf O O Hf O O O Hf Hf O Hf O O O O O O Hf Hf Hf O Hf Hf O O O O O O O O O Hf Hf Hf O O O O Hf Hf O O O Hf O O Hf O Hf Hf O Hf O O O O Hf O O O O O Eu Eu Eu Eu O O Eu Eu Eu Eu O O O O O O O O O", "tags": "00011100100010000111001100100010110000110000111000011111110011111011111012211122112222122111112111222211121111111112222122222211112121212212222211111111111111111111", "positions_angstrom": [[5.39, 8.342, 5.643], [2.246, 3.444, 5.727], [2.34, 6.485, 7.711], [3.675, 9.001, 10.626], [8.837, 5.388, 10.391], [6.928, 9.788, 12.955], [1.194, 2.421, 5.01], [0.856, 8.887, 6.226], [8.974, 4.175, 9.331], [4.861, 2.137, 6.342], [2.404, 6.354, 6.082], [0.125, 1.775, 7.335], [9.806, 9.15, 10.048], [1.341, 10.381, 5.788], [5.27, 7.155, 7.959], [6.27, 3.005, 6.354], [5.158, 4.375, 8.202], [9.513, 4.93, 13.1], [2.649, 1.522, 10.554], [6.613, 0.453, 16.298], [3.773, 2.955, 5.435], [7.704, 4.504, 8.237], [1.002, 8.716, 11.96], [2.226, 5.559, 17.567], [3.962, 6.274, 5.713], [1.108, 8.76, 7.823], [2.738, 8.12, 9.684], [6.443, 4.4, 7.206], [5.823, 9.786, 6.257], [7.312, 9.922, 5.668], [7.633, 10.419, 10.315], [1.628, 7.661, 5.487], [7.219, 2.932, 11.092], [7.761, 0.185, 11.898], [0.986, 2.712, 8.315], [5.941, 8.342, 8.814], [6.418, 5.698, 6.214], [5.719, 9.681, 7.886], [3.49, 0.085, 10.406], [2.069, 9.654, 14.209], [4.353, 1.982, 7.893], [0.433, 1.247, 5.831], [5.031, 0.62, 5.783], [8.786, 10.09, 6.221], [2.079, 8.36, 13.156], [5.22, 8.54, 10.277], [3.553, 8.483, 12.256], [1.553, 7.498, 8.725], [9.752, 8.802, 5.958], [9.444, 0.815, 5.369], [1.853, 4.984, 5.392], [10.127, 4.01, 14.289], [8.51, 5.751, 11.982], [5.82, 9.555, 16.473], [2.009, 1.482, 11.992], [3.567, 2.854, 10.19], [10.405, 7.956, 10.975], [6.043, 2.776, 10.009], [0.121, 3.906, 8.962], [8.699, 10.322, 7.836], [7.546, 8.199, 8.998], [7.296, 4.237, 12.043], [7.08, 1.678, 12.13], [0.529, 6.949, 9.824], [1.51, 1.651, 9.405], [2.088, 3.343, 7.326], [0.756, 2.868, 14.154], [8.472, 9.538, 9.241], [4.748, 3.032, 9.089], [8.564, 2.832, 10.165], [9.2, 0.445, 12.578], [5.295, 6.881, 6.357], [3.664, 0.366, 20.168], [7.744, 0.597, 23.986], [7.416, 9.347, 22.173], [7.267, 2.417, 19.345], [3.774, 2.343, 19.978], [0.546, 0.643, 20.388], [10.185, 0.602, 23.936], [4.888, 9.353, 21.977], [0.048, 2.799, 17.395], [9.021, 4.085, 17.032], [1.054, 4.096, 22.462], [2.493, 4.095, 23.988], [4.935, 7.601, 23.935], [8.89, 5.847, 23.562], [0.894, 4.286, 20.282], [7.744, 4.096, 23.99], [2.167, 2.346, 22.174], [9.809, 10.058, 17.068], [9.624, 5.648, 19.917], [3.924, 4.129, 16.138], [4.152, 6.091, 16.414], [6.853, 0.621, 20.344], [2.494, 0.596, 23.988], [6.469, 4.068, 20.364], [2.958, 7.754, 16.376], [9.921, 5.844, 17.91], [7.416, 2.348, 22.175], [3.639, 5.846, 23.563], [3.64, 9.345, 23.562], [6.304, 4.098, 22.463], [7.797, 6.267, 19.303], [5.615, 5.853, 19.803], [2.297, 5.833, 19.529], [2.166, 9.347, 22.174], [0.217, 4.857, 15.561], [0.724, 7.015, 20.146], [9.052, 1.116, 18.723], [3.836, 4.564, 19.924], [3.227, 1.32, 16.124], [2.219, 2.49, 18.755], [5.413, 6.087, 17.884], [7.238, 6.497, 12.801], [0.252, 2.356, 19.412], [1.053, 0.597, 22.462], [8.89, 2.347, 23.564], [10.185, 4.102, 23.932], [10.139, 2.354, 21.978], [3.553, 7.427, 19.708], [7.745, 7.596, 23.987], [1.054, 7.597, 22.46], [8.89, 9.346, 23.562], [2.494, 7.595, 23.986], [10.138, 9.356, 21.976], [10.138, 5.856, 21.977], [4.548, 9.148, 19.803], [6.174, 2.805, 14.673], [1.238, 9.899, 17.142], [8.191, 7.196, 17.447], [2.166, 5.845, 22.173], [2.955, 9.814, 16.116], [6.304, 7.597, 22.462], [7.91, 5.616, 16.176], [6.303, 0.596, 22.461], [1.77, 7.051, 13.978], [7.417, 5.846, 22.176], [10.185, 7.602, 23.933], [6.052, 7.803, 20.369], [3.639, 2.346, 23.564], [4.889, 2.352, 21.979], [4.934, 4.101, 23.935], [4.935, 0.598, 23.934], [4.888, 5.855, 21.978], [9.592, 0.498, 15.376], [5.232, 2.356, 16.51], [8.874, 10.061, 20.25], [7.714, 1.28, 14.509], [0.915, 6.88, 16.094], [4.716, 9.625, 17.725], [9.656, 8.158, 16.285], [5.716, 8.02, 13.39], [6.873, 4.809, 14.322], [1.958, 3.181, 16.455], [0.633, 0.797, 13.424], [7.339, 3.049, 17.431], [9.392, 7.196, 11.912], [8.778, 3.328, 14.979], [6.776, 8.296, 16.603], [5.235, 6.33, 14.751], [5.275, 2.241, 18.761], [4.864, 9.355, 15.152], [8.85, 8.864, 18.551], [9.031, 3.701, 19.398]]}, "structure_after_r2SCAN": {"cell_angstrom": [10.5, 10.5, 29.0], "elements": "O Si O Si O O O Si Si Si Si O O O O O O O Si O O O O O O O O Si Si O O O Si Si Si Si O O O O O Si O Si Si O O Si O O O Si Si Si O O Si O O O O O O O O O O Si Si O O Si O O O Hf Hf O O O O Hf Hf O O Hf O O O Hf Hf O Hf O O O O O O Hf Hf Hf O Hf Hf O O O O O O O O O Hf Hf Hf O O O O Hf Hf O O O Hf O O Hf O Hf Hf O Hf O O O O Hf O O O O O Eu Eu Eu Eu O O Eu Eu Eu Eu O O O O O O O O O", "tags": "00011100100010000111001100100010110000110000111000011111110011111011111012211122112222122111112111222211121111111112222122222211112121212212222211111111111111111111", "positions_angstrom": [[5.39, 8.342, 5.643], [2.246, 3.444, 5.727], [2.34, 6.485, 7.711], [3.666, 9.041, 10.57], [8.807, 5.489, 10.275], [7.014, 9.901, 12.949], [1.194, 2.421, 5.01], [0.856, 8.887, 6.226], [8.991, 4.216, 9.299], [4.861, 2.137, 6.342], [2.404, 6.354, 6.082], [0.125, 1.775, 7.335], [9.821, 9.19, 9.944], [1.341, 10.381, 5.788], [5.27, 7.155, 7.959], [6.27, 3.005, 6.354], [5.158, 4.375, 8.202], [9.349, 5.058, 12.898], [2.716, 1.575, 10.545], [6.55, 0.542, 16.209], [3.773, 2.955, 5.435], [7.704, 4.504, 8.237], [0.985, 8.755, 11.828], [1.957, 5.774, 17.31], [3.962, 6.274, 5.713], [1.108, 8.76, 7.823], [2.747, 8.128, 9.654], [6.443, 4.4, 7.206], [5.823, 9.786, 6.257], [7.312, 9.922, 5.668], [7.583, 10.401, 10.264], [1.628, 7.661, 5.487], [7.204, 2.949, 10.98], [7.818, 0.231, 11.816], [0.986, 2.712, 8.315], [5.941, 8.342, 8.814], [6.418, 5.698, 6.214], [5.719, 9.681, 7.886], [3.506, 0.121, 10.332], [1.913, 9.612, 14.09], [4.353, 1.982, 7.893], [0.433, 1.247, 5.831], [5.031, 0.62, 5.783], [8.786, 10.09, 6.221], [2.024, 8.356, 13.017], [5.219, 8.562, 10.274], [3.507, 8.555, 12.191], [1.553, 7.498, 8.725], [9.752, 8.802, 5.958], [9.444, 0.815, 5.369], [1.853, 4.984, 5.392], [9.893, 4.17, 14.113], [8.394, 5.908, 11.815], [5.617, 9.734, 16.197], [2.199, 1.573, 12.027], [3.62, 2.909, 10.184], [10.372, 8.008, 10.893], [6.097, 2.64, 9.866], [0.121, 3.906, 8.962], [8.699, 10.322, 7.836], [7.544, 8.178, 8.98], [7.121, 4.312, 11.826], [7.136, 1.726, 12.044], [0.516, 6.948, 9.806], [1.537, 1.702, 9.436], [2.088, 3.343, 7.326], [0.549, 3.07, 13.979], [8.448, 9.533, 9.209], [4.77, 3.027, 9.061], [8.61, 2.888, 10.159], [9.301, 0.477, 12.343], [5.295, 6.881, 6.357], [3.309, 0.634, 19.809], [7.365, 0.886, 23.648], [7.036, 9.636, 21.834], [6.854, 2.715, 19.063], [3.398, 2.617, 19.682], [0.205, 0.895, 20.069], [9.805, 0.891, 23.597], [4.508, 9.643, 21.638], [-0.37, 2.959, 17.209], [8.69, 4.291, 16.817], [0.674, 4.386, 22.123], [2.114, 4.385, 23.65], [4.555, 7.891, 23.596], [8.51, 6.136, 23.223], [0.523, 4.595, 19.984], [7.364, 4.386, 23.652], [1.787, 2.636, 21.835], [9.633, 9.97, 16.68], [9.269, 5.965, 19.596], [3.67, 4.212, 15.913], [3.924, 6.167, 16.13], [6.311, 0.857, 20.04], [2.115, 0.885, 23.649], [6.093, 4.388, 20.057], [2.901, 7.869, 16.056], [9.58, 6.159, 17.609], [7.037, 2.638, 21.836], [3.259, 6.136, 23.224], [3.26, 9.635, 23.223], [5.924, 4.388, 22.124], [7.464, 6.602, 18.994], [5.255, 6.157, 19.493], [1.969, 6.116, 19.263], [1.787, 9.636, 21.835], [-0.092, 5.033, 15.402], [0.402, 7.331, 19.848], [8.55, 1.591, 18.764], [3.487, 4.84, 19.614], [2.682, 1.396, 15.874], [1.811, 2.746, 18.542], [5.211, 6.317, 17.567], [7.077, 6.61, 12.557], [-0.173, 2.646, 19.22], [0.673, 0.886, 22.124], [8.51, 2.637, 23.225], [9.805, 4.392, 23.593], [9.759, 2.644, 21.639], [3.289, 7.662, 19.383], [7.365, 7.886, 23.649], [0.674, 7.887, 22.121], [8.51, 9.636, 23.224], [2.114, 7.885, 23.647], [9.758, 9.646, 21.638], [9.758, 6.145, 21.638], [4.23, 9.44, 19.528], [5.888, 2.786, 14.391], [0.994, 9.503, 16.873], [7.796, 7.346, 17.078], [1.787, 6.135, 21.835], [2.763, 9.887, 15.93], [5.924, 7.886, 22.123], [7.58, 5.76, 15.895], [5.924, 0.886, 22.123], [1.71, 7.001, 13.764], [7.037, 6.136, 21.837], [9.806, 7.892, 23.594], [5.741, 8.105, 20.06], [3.26, 2.636, 23.225], [4.509, 2.642, 21.641], [4.554, 4.39, 23.596], [4.555, 0.888, 23.595], [4.508, 6.145, 21.64], [9.595, 0.702, 15.212], [4.83, 2.33, 16.193], [8.397, 10.274, 19.904], [7.593, 1.391, 14.388], [0.714, 7.117, 15.849], [4.52, 9.812, 17.456], [9.244, 8.257, 15.819], [5.661, 8.172, 13.299], [6.55, 4.831, 14.032], [1.589, 3.394, 16.248], [0.65, 0.926, 13.344], [6.994, 3.262, 17.136], [9.287, 7.337, 11.816], [8.533, 3.486, 14.767], [6.426, 8.369, 16.014], [4.964, 6.387, 14.471], [4.879, 2.528, 18.454], [4.615, 9.807, 14.903], [8.402, 9.14, 18.074], [8.636, 4.085, 19.085]]}, "run_times": ["melt and quench of 2 cells with the learned potential PET-MAD, 64 runs (164 atoms): 2,331 to 5,099 s each on 4 vCPUs (AMD EPYC, Intel Xeon).", "r²SCAN relaxation in VASP, 128 runs (164 atoms): 930 to 4,250 s each on 16 vCPUs (AMD EPYC, Intel Xeon).", "HSE06 single point in VASP, 4 runs (164 atoms): 1,273 to 1,551 s each on 16 vCPUs (AMD EPYC)."]}